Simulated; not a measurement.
{"property": "core-level binding energies and their shifts (XPS)", "surface": "bare C54-TiSi₂(001)", "species": "HF (hydrogen fluoride), adsorbed whole. Its F is bonded to 1 Ti of the surface.", "structure_from": "r²SCAN+rVV10 in our DFT code relaxed it, after a search with a learned potential. It's the lowest structure found in which the adsorbate stays whole, and its reactions, which may lead lower, weren't searched for. In that functional it lies at -0.73 eV from the clean slab and the free adsorbate.", "series": ["Core levels after adsorption of the hydrides of C, N, O and F on bare C54-TiSi₂(001), changing the element", "Core levels after adsorption of the hydrogen halides on bare C54-TiSi₂(001), changing the halogen", "Core levels after adsorption of fluorinating gases on bare C54-TiSi₂(001), changing the gas", "Core levels after adsorption of HF on bare silicides and aluminides, changing the compound"], "slab": "The slab was cut from the bulk crystal, with 4 atomic layers. The lowest 2 are held at the bulk's places. Here its cell has 32 Ti, 64 Si, F and H in all, on 1.57 nm², which makes 0.64 of the added species per nm². This four-layer slab takes a slight (2×1) distortion, which is calculated and not a measured one. The clean face is metastable, as a rearranged form of a slab of 96 atoms lies about 1.1 eV lower in r²SCAN+rVV10.", "definition": "A binding energy is the energy that takes one electron out of that atom's core shell, with the other electrons relaxed and the nuclei held, as in the main line of an X-ray photoelectron spectrum (XPS). It counts from the Fermi level. For a shift from a gas, the clean face's work function is added. A shift is this line less the other, so that a positive one is a higher binding energy. Its initial-state part is the change in the depth of the shell's Kohn–Sham level without a hole, and its final-state part is the rest, which is negative where the hole is better screened. Satellites, multiplets and vibrations are left out.", "method": "Plane-wave PAW DFT in VASP 6.6.1, in r²SCAN, RPBE and PBEsol, all on that one structure, with a cutoff of 450 eV, real-space projectors, Gaussian smearing of 0.15 eV, a Γ-centred 3×3 mesh, and the Coulomb kernel cut off across the vacuum. The PAW files are Ti_sv, Si_GW, F and H. Each energy is the difference of two self-consistent total energies, with and without the hole (ΔSCF). The hole is spherical and has no spin, and the rest of the core is frozen. The runs have no spin. The electron goes to the Fermi level. Our own classical correction, for a charge and its mirror image with the calculated dipole, takes out the repulsion of the hole's periodic images. Charges are Bader's, from critic2, and count the hole's own. They're only a rough guide to a shift, since a hole makes its atom's basin swell, and the border between two atoms of one element moves easily. So a species' gain of Bader electrons overstates what the hole draws from the slab, most of all where its atom is bonded to the surface. A bond here is a distance within about 0.4 Å of the sum of two covalent radii.", "scale": "The calculation gives only differences, so each functional is made to match one measured line of each element, which no shift depends on: F 1s at 694.31 eV in HF gas (as given by Beach, 1985); Ti 2p3/2 at 453.8 eV from the Fermi level in titanium (as given by the X-Ray Data Booklet); Si 2p3/2 at 107.1 eV in SiH4 gas (our estimate from the 107.3 eV that Ozaki et al., 2016 give for Si 2p, which we take for the doublet's centre).", "known_errors": "Our lab check was on faces of metals, clean and with atoms or small molecules. r²SCAN missed 19 measured shifts of the substrate's own top atoms by 0.07 eV on average, or 20% of their mean size (RPBE by 0.06 eV and PBEsol by 0.06 eV), and by 0.1 at most, and had the right sign in 15 of the 15 of 0.2 eV or more. It missed 34 binding energies by 0.20 eV on average, or 0.05% (RPBE by 0.26 eV and PBEsol by 0.27 eV), and by 0.7 at most. In a change of those from one species or surface to another it missed by 0.29 eV, or 23% of the changes' mean size. That met our own marks. It had no case like this one, with such a species on this sort of substrate, so these values' errors may be larger. The scale of Ti is set in a metallic crystal, and carries over to other materials less well. On such scales r²SCAN's binding energies of gases were off from measurements by -0.1 to +0.1 eV for Sn, -1.2 to -0.3 eV for Ti, -1.1 to -0.3 eV for Cr, +0.3 to +0.4 eV for Fe and +0.2 to +0.9 eV for Co (at most 0.3%), and no other element was tested. A distance between such a line and another element's has that error too, and shifts between like compounds should be surer. On the molecules by which we chose the PAW files, r²SCAN's shifts differed on average from those of all-electron PySCF, whose whole core relaxes, by 0.03 eV for F (3%; 8 molecules; 0.01 eV in the final-state part alone), 0.09 eV for Ti (3%; 3 molecules; 0.10 eV in the final-state part alone) and 0.18 eV for Si (7%; 6 molecules; 0.11 eV in the final-state part alone). In tests on Al, Cu or Ru, a line moved by 0.02 eV on average and 0.07 at most with the holes twice as far apart, at the same coverage (6 holes, in PBEsol); by 0.01 eV on average and 0.02 at most with a finer k-mesh (6 holes, in PBEsol); by 0.04 eV on average and 0.14 at most with a cutoff of 600 eV and exact projectors (6 holes, in r²SCAN). At the top of a tall species the holes' distance moved one by 0.11 eV. No thicker slab of a metal was tested. No shift of a surface species from a free molecule was checked against measurements, and such a one also has the error of the face's vacuum level. The lines are for this coverage, and include the field of the species in the other cells. In three PBEsol tests outside metals, a quarter of the coverage moved a line by 0.14 to 0.37 eV, or 14 to 27% of the species' change to the vacuum level. A line also depends on its structure: bonds 0.02 Å shorter moved one molecule's Hf 4f by 0.22 eV.", "substrate": {"about": "Its own lines are of a hole in a supercell of 108 atoms of the bulk crystal, at the slab's calculated lattice. The scales' crystals have lattices of their own, so even a pure metal's line can differ a little from the one that sets its scale.", "binding_energy_eV": {"Ti 2p3/2": {"r²SCAN": 453.35, "RPBE": 453.39, "PBEsol": 453.36}, "Si 2p3/2": {"r²SCAN": 98.97, "RPBE": 99.08, "PBEsol": 99.16}}, "clean_face's_work_function_eV": {"r²SCAN": 3.76, "RPBE": 3.66, "PBEsol": 3.84}, "work_function_with_the_species_in_r²SCAN_eV": 3.81}, "lines": [{"line": "F 1s", "atom": "F1", "which_is": "F in HF, bonded to H, and to Ti of the surface", "atoms_like_it_with_itself": 1, "bond_lengths_ang": {"H": [0.98], "surface Ti": [2.2]}, "height_over_the_clean_face's_outermost_heavy_atom_ang": 2.2, "binding_energy_eV": {"r²SCAN": 686.78, "RPBE": 686.63, "PBEsol": 686.68}, "shifts": [{"from": "free HF's F bonded to H", "eV": {"r²SCAN": -3.77, "RPBE": -4.02, "PBEsol": -3.79}, "initial-state_part_in_r²SCAN_eV": 0.94, "final-state_part_in_r²SCAN_eV": -4.71}], "in_r²SCAN": {"bader_charge_without_and_with_the_hole_e": [-0.82, -0.12], "species'_gain_of_bader_electrons_with_the_hole": 0.66, "correction_for_the_hole's_images_already_included_eV": -0.01}}, {"line": "Ti 2p3/2", "atom": "Ti2", "which_is": "surface Ti bonded to 8 Si, and to F of the species", "atoms_like_it_with_itself": 1, "bond_lengths_ang": {"Si": "2.55 to 2.89", "species F": [2.2]}, "height_over_the_clean_face's_outermost_heavy_atom_ang": 0.0, "binding_energy_eV": {"r²SCAN": 454.0, "RPBE": 453.99, "PBEsol": 453.96}, "shifts": [{"from": "the substrate's own line", "eV": {"r²SCAN": 0.65, "RPBE": 0.6, "PBEsol": 0.6}, "initial-state_part_in_r²SCAN_eV": 1.02, "final-state_part_in_r²SCAN_eV": -0.37}], "in_r²SCAN": {"bader_charge_without_and_with_the_hole_e": [1.31, 0.91], "correction_for_the_hole's_images_already_included_eV": 0.0}}], "agreement_of_the_functionals": {"shifts_whose_sign_they_agree_on": 2, "shifts_whose_sign_they_disagree_on": 0, "their_mean_span": "0.15 eV, or 7% of the shifts' mean size"}, "clean_face's_top_atoms'_binding_energies_in_r²SCAN_eV": ["Ti bonded to 8 Si, 0.1 Å deep: 453.74", "Ti bonded to 10 Si, 2.2 Å deep: 453.35", "Ti bonded to 10 Si, 2.1 Å deep: 453.68"], "structure": {"about": "In Å, with z along the outward normal. The atoms with lines are numbered, and the rest of the species and the slab's nearest atoms follow.", "cell_ang": [[12.547, 0.0, 0.0], [-1.763, 12.492, 0.0], [0.0, 0.0, 19.0]], "atoms": ["F1 0.00 0.00 0.00", "Ti2 0.22 0.23 -2.17", "H -0.77 -0.55 -0.26", "Si -1.75 -1.65 -2.10", "Si 0.65 -1.08 -4.31", "Si -0.63 2.68 -2.26", "Si -0.28 1.53 -4.37", "Si 2.92 -0.47 -2.26", "Si -2.59 0.71 -2.21", "Si 1.12 -2.50 -2.16", "Si 1.90 2.59 -2.25", "Ti 2.41 1.05 -4.29", "Ti -2.08 -0.51 -4.38"]}, "run_times": ["the ground state of a slab in VASP, in PBEsol and then RPBE and then r²SCAN (98 atoms): 1,903 s on 16 vCPUs (AMD EPYC).", "a core hole of a slab in VASP, in PBEsol and then RPBE and then r²SCAN, 2 runs (98 atoms): 1,956 to 3,055 s each on 16 vCPUs (AMD EPYC, Intel Xeon)."]}